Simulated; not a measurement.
{"formula": "Bi2MoO6", "space_group": "Cmce", "property": "point defect", "of": {"defect": "Bi vacancy"}, "method": {"name": "r²SCAN supercell at one k-point, searched from several starting structures in PBEsol, corrected for its size, and set against HSE06's band edges", "program": "VASP 6.6.1, with our DFT code for the band edges and the permittivity, and pydefect 0.10.1 for the correction", "known_error": "This sort of defect wasn't checked systematically, but donors' levels deeper than 0.1 eV were 0.4 eV from measured ones on average, and anion vacancies' 0.6 eV; formation energies were 0.5 eV off for Schottky and Frenkel pairs, nearly all in halides, and a like calculation of neutral oxygen vacancies was 0.8 eV off."}, "notes": ["Charges from +1 to −3 were calculated, in a supercell of 72 atoms whose images lie 10.3 Å apart. There, at one mean-value k-point, away from Γ, VASP relaxed 13 defect structures with PBEsol, and then, with r²SCAN, the best at each charge that the defect held. A relaxation stops, often at its first step in the second functional, once it is predicted to gain under 4 meV more in the first or 8 meV in the second, and that gain is counted. One that runs out of steps may have up to 50 meV left. The size correction (after Kumagai and Oba) uses a static permittivity taken as 76 to over 200 by axis. In our DFT code's perturbation theory with r²SCAN a polar vibration is imaginary, at 362i cm⁻¹, so the crystal has no static permittivity of its own, and that vibration is taken as real and very soft.", "The remaining notes are on the crystal's structure and ground state.", "A real form can lie above another if it is made at high pressure or temperature. DFT can also misrank two forms, as r²SCAN puts rutile above anatase, and hcp Co above bcc."], "caution": "Some of these results are doubtful; see the notes after them.", "structure": {"cell": {"a": 5.374, "b": 16.632, "c": 5.387}, "sites": [["Bi", "8f", 0, 0.1726, 0.4769], ["Mo", "4a", 0, 0, 0], ["O", "8e", 0.25, 0.2499, 0.25], ["O", "8e", 0.25, 0.4813, 0.25], ["O", "8f", 0, 0.1099, 0.0766]], "relaxed_in": "r²SCAN", "starting_structure": "a calculated one from the Materials Project"}, "values": {"stable_charges": null, "transition_levels": null, "formation_energy_with_fermi_level_at_valence_band_top_eV": null, "formation_energy_with_fermi_level_in_mid_gap_eV": null}, "ground_state": {"method": "r²SCAN", "program": "our DFT code", "energy_above_hull_meV_per_atom": 59, "magnetic_order": "none"}, "notes_on_the_results": {"notes": ["By its imaginary polar vibration the perfect crystal would distort at 0 K, and these numbers are for the undistorted form.", "In our DFT code's perturbation theory with r²SCAN a polar vibration at Γ is imaginary, at 362i cm⁻¹, so the crystal would distort, unless zero-point motion or heat holds it. The numbers below are for its undistorted form, and may include some of that distortion's gain. Any correction for the cell's size uses a stand-in for its permittivity. So they are printed only as calculated, and, whatever is said below, none counts as a value.", "The band edges are HSE06's, by our DFT code, 1.0 eV apart. Aligned by the mean electrostatic potential, HSE06's valence-band top lies 0.51 eV below r²SCAN's, and its conduction-band bottom 0.01 eV above r²SCAN's, whose gap is 0.45 eV with the supercell's settings. These values leave out spin–orbit coupling, which widens the ground state's gap by 0.03 eV. Unless it is said below, a deep level stays put while those edges move, so its depth changes by that edge's shift.", "The defect's levels aren't settled, since at a charge of −1 and −3 the whole cell rearranged. Started from the same rearrangement, the perfect supercell falls by 2.44 eV in PBEsol, so at the search's rough settings the crystal itself isn't stable.", "These further numbers aren't settled. States at a charge of −1 and −3 aren't counted, since the whole cell rearranged. If they are counted, then by r²SCAN's own states, at −1 and −3, (−1/−3) lies 0.16 eV below the conduction-band bottom. A rearranged cell's energy may include the 2.44 eV that the perfect supercell gains too. The formation energy in mid-gap is then 2.24 eV, under the conditions of growth that favour the defect most.", "The remaining notes are on the crystal's structure and ground state.", "The crystal lies 59 meV per atom above another structure of this formula, a measured one (COD 9011351) in space group Pca2_1.", "In r²SCAN, a gap as narrow as this crystal's is often half the real one, or less."]}, "run_times": {"this_property": ["Our DFT code, r²SCAN single point (18 atoms, 36 k-points): 9 s on 4 vCPUs (AMD EPYC).", "Our DFT code, HSE06 single point with band energies (18 atoms, 75 k-points, bands at 3 k-points): 1.8 min on 16 vCPUs (AMD EPYC).", "Our DFT code, HSE06 single point (18 atoms, 75 k-points): 55 s on 16 vCPUs (AMD EPYC).", "Our DFT code, r²SCAN single point with band energies (18 atoms, 72 k-points, bands at 4 k-points): 10 s on 4 vCPUs (AMD EPYC).", "Our DFT code, r²SCAN DFPT Γ-point phonons, permittivity and Born charges with their ground state (18 atoms, 200 k-points, further k-points of its own for the field's response): 3.1 min on 16 vCPUs (AMD EPYC).", "pydefect, finite-size charge corrections, 18 runs: 2 to 5 s each on 4 vCPUs (AMD EPYC), summing to 50 s.", "Its runs, timed or not, include those on the perfect crystal, and any on an element, but not those behind its hull of competing phases."]}}